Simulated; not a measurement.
{"formula": "VSi2", "space_group": "P6_422", "property": "phonon-limited electrical resistivity", "method": {"name": "An attempt at harmonic phonons and their coupling to each spin's electrons by linear response in PBEsol, without spin–orbit coupling", "program": "dft", "known_error": "It leaves out magnons and disorder of the spins, and in our tests it gave 0.24 to 0.79 times the measured resistivities of seven magnets that are ordered at 300 K, and Fe's current a polarisation of 21%, against 77% measured in a film (arXiv:2412.20531)."}, "notes": ["It's in PBEsol since the DFT code's linear response in r²SCAN doesn't take magnets."], "caution": "The crystal's structure or ground state is in some doubt; see the notes after the results.", "structure": {"cell": {"a": 4.53, "c": 6.325}, "sites": [["V", "3c", 0.5, 0, 0], ["Si", "6i", 0.1626, 0.3252, 0]], "relaxed_in": "r²SCAN", "starting_structure": "a measured one from the Crystallography Open Database"}, "values": {"resistivity_300K_microohm_cm": null}, "ground_state": {"method": "r²SCAN", "program": "dft", "energy_above_hull_meV_per_atom": 0, "magnetic_order": "ferromagnetic", "kind_of_order_is_decided_in_this_method": false}, "notes_on_the_results": {"notes": ["No value is given. PBEsol loses its moments, so the response would be of another state than the ground state's. Either state may be the real one.", "The remaining notes are on the crystal's structure and ground state.", "The magnetic order is undecided, since the lowest states are too close to rank with confidence. DFT often gives a metal weak moments that the real one lacks, so this one's may not be real."]}, "run_times": {"this_property": ["PBEsol single point, 3 runs (9 atoms): from 8 s (100 k-points, spin-polarised) to 15 s (968 k-points, spin-polarised) on 4 vCPUs (AMD EPYC), summing to 32 s.", "PBEsol relaxation (9 atoms, 384 k-points, 5 steps): 11 s on 4 vCPUs (Intel Xeon).", "Together these used 2.9 vCPU-minutes."]}}